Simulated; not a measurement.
{"formula": "Pd3Bi2S2", "space_group": "I2_13", "property": "Seebeck coefficient against doping and temperature", "of": {"carriers": "electrons"}, "method": {"name": "Boltzmann equation at a constant relaxation time, on HSE06's bands with spin–orbit coupling, as our own script fitted them to its levels and r²SCAN's", "program": "The DFT code and BoltzTraP2 26.3.1", "known_error": "In our tests on five undoped semimetals at 300 K, it had the wrong sign in two, and missed the measured coefficients by 8 to 79 μV/K, while it gave another, Fe₂VAl, a false gap of about 1 eV. In later tests with the DFT code on ScAs and WSi₂, whose bands overlap by over 1 eV, it had the right signs, and missed their small coefficients by up to 7 μV/K. Our only test on a doped crystal whose bands overlap by over 0.1 eV in r²SCAN was Cu₃SbSe₄, which is really a semiconductor, and there it missed measured coefficients by up to 370 μV/K."}, "notes": ["Each mass is that of one parabolic band with as many electrons and the same conductivity or Seebeck coefficient. Those are of the electrons alone, and count the undoped crystal's own among them.", "While one sign of carrier conducts, the coefficient depends on how the relaxation time changes with energy, and not on its length. The second set of values has scattering in proportion to the density of states, which in doped crystals missed measurements by more, nearly always falling short, and sometimes had the wrong sign. Among undoped semimetals it had the measured sign in CoSi, NbP, NbAs, TaAs and ScAs, but on r²SCAN's bands not in Fe₂VAl.", "Doping only moves the Fermi level in the static crystal's bands, which is crude at 10²¹ per cm³. Phonon drag and polarons are left out, and whether the crystal can be so doped or so heated isn't calculated."], "caution": "Some of these results are doubtful; see the notes after them.", "structure": {"cell": {"a": 8.389}, "sites": [["Pd", "12b", 0.2814, 0, 0.25], ["Bi", "8a", 0.005, 0.005, 0.005], ["S", "8a", 0.2774, 0.2774, 0.2774]], "relaxed_in": "r²SCAN", "starting_structure": "a calculated one from the Materials Project"}, "values": {"seebeck_coefficient_microvolt_per_K": null}, "ground_state": {"method": "r²SCAN", "program": "dft", "energy_above_hull_meV_per_atom": 0, "magnetic_order": "none"}, "notes_on_the_results": {"notes": ["The fit to HSE06's levels misses by more than our check allows. So the figures are only a guide, and aren't counted as this crystal's values.", "The bands are r²SCAN's, corrected by a fit to HSE06's own levels at 58 k-points. Near the edges the fit misses a point that is left out of it by about 73 meV, on average.", "The bands have an overlap of 2.31 eV, against an overlap of 2.04 eV in r²SCAN with spin–orbit coupling. A narrow gap or an overlap can change much with the method, and these results with it.", "Within 0.3 eV of their bottom, the conduction bands have minima at H (one valley). Valleys with a barrier of under 15 meV between them count as one.", "BoltzTraP2 interpolated the bands from 580 k-points that symmetry leaves distinct, and misses further points in and around the overlap by about 5 meV.", "If the real crystal has a gap, even HSE06 may leave it too narrow or closed, since the structure was relaxed without one, which can move the bonds that set it.", "The undoped crystal's own electrons and holes change the coefficient by 10 μV/K or more up to 10²¹ per cm³ at 300 K, up to 10²¹ at 600 K and up to 10²¹ at 900 K, and the second set's often at heavier doping and lower temperature too. Those values hang on the overlap, and on giving electrons and holes the same relaxation time.", "The undoped values hang on the overlap, and the coefficient above all on the assumption that electrons and holes have the same relaxation time.", "The highest power factor is sought among the dopings of 10¹⁷ to 10²¹ per cm³ that give the coefficient the carriers' own sign, and leave the Fermi level within 0.5 eV of the overlap. At 300, 600 and 900 K it is still rising at one of those limits. At 300, 600 and 900 K its coefficient is under 100 μV/K in size, so the carriers' own conduction of heat would leave a poor thermoelectric."]}, "run_times": {"this_property": ["r²SCAN+SOC single point with band energies, 14 runs (14 atoms, 6×6×6 k-mesh): from 25 s (bands at 4 k-points) to 2.6 min (bands at 62 k-points) on 16 vCPUs (Intel Xeon), summing to 21 min.", "Gaussian-process model of a hybrid's correction to the bands, 5 runs: 1 to 2 s each on 4 vCPUs (AMD EPYC), summing to 7 s.", "HSE06+SOC single point with band energies, 9 runs (14 atoms, 3×3×3 k-mesh, bands at 6 k-points, light settings): 3.4 to 4.8 min each on 32 vCPUs (Intel Xeon), summing to 37 min.", "BoltzTraP2, band interpolation and Boltzmann transport (14 atoms, 38 bands, 580 irreducible k-points): 13 s on 4 vCPUs (AMD EPYC).", "BoltzTraP2, band interpolation and search for valleys (14 atoms, 38 bands, 580 irreducible k-points): 6 s on 4 vCPUs (AMD EPYC).", "Together these used 25 vCPU-hours."]}}